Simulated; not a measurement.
{"formula": "Na2Cr2AsSe6", "space_group": "C2/m", "property": "effective masses", "method": {"name": "r²SCAN without spin–orbit coupling or phonons, as the bare bands' conductivity masses, averaged over each edge's carriers at 300 K", "program": "The DFT code and BoltzTraP2 26.3.1", "known_error": "We have no test on magnets, whose masses depend strongly on the functional."}, "notes": ["A carrier's mass is the harmonic mean over directions.", "The distance to the next band is the least at one k-point, among the states within 0.1 eV of the edge.", "A density-of-states mass is that of one band with both spins which would hold as many carriers.", "The moments are held in their order, which a real crystal may have lost at 300 K. Another order, even of nearly the same energy, can halve or double a heavy mass.", "Coordinates of k are in the reciprocal axes of the conventional cell.", "The remaining notes are on the crystal's structure and ground state.", "r²SCAN can choose the wrong magnetic order, or give one to a crystal that really has none."], "caution": "Some of these results are doubtful; see the notes after them.", "structure": {"cell": {"a": 6.439, "b": 11.205, "c": 7.258, "beta": 106.61}, "sites": [["Na", "4g", 0, 0.1628, 0], ["Cr", "4h", 0, 0.3325, 0.5], ["As", "2c", 0, 0, 0.5], ["Se", "4i", 0.2772, 0, 0.2989], ["Se", "8j", 0.2354, 0.1713, 0.7005]], "relaxed_in": "r²SCAN", "starting_structure": "a calculated one from the Alexandria database"}, "values": {"electron_mass_mₑ": 1.8, "electron_masses_by_direction_mₑ": {"along a": 1.5, "along b": 1.9, "normal to the ab plane": 2.2}, "electron_density_of_states_mass_mₑ": 1.7, "effective_density_of_conduction_states_at_300_K_per_cm3": 5.5e+19, "conduction_bottom_at": "near k = (0.6, 0, −0.5)", "distance_to_the_next_conduction_band_of_its_spin_eV": 1.0, "distance_to_the_conduction_bottom_of_the_other_spin_eV": 1.81, "hole_mass_mₑ": 1.0, "hole_masses_by_direction_mₑ": {"along b": 0.61, "at 2° from a": 0.81, "at 2° from the normal to the ab plane": 16}, "hole_density_of_states_mass_mₑ": 3.4, "effective_density_of_valence_states_at_300_K_per_cm3": 1.6e+20, "valence_top_at": "near k = (0.07, 0.33, 0.15)", "distance_to_the_next_valence_band_of_its_spin_eV": 0.38, "distance_to_the_valence_top_of_the_other_spin_eV": 0.23}, "ground_state": {"method": "r²SCAN", "program": "dft", "energy_above_hull_meV_per_atom": 14, "magnetic_order": "ferromagnetic", "kind_of_order_is_decided_in_this_method": false}, "notes_on_the_results": {"notes": ["The real crystal may be a metal, without these band edges.", "The remaining notes are on the crystal's structure and ground state.", "The magnetic order is undecided, since the lowest states are too close to rank with confidence.", "The gap depends on the order: in r²SCAN and on the same k-points, another state, with opposed spins and no net moment, has a gap that is 0.05 eV wider.", "Without a U, the gap in r²SCAN of a compound with moments on an open d shell can be several times too narrow."]}, "run_times": {"this_property": ["r²SCAN single point with band energies, 6 runs (11 atoms, 160 k-points, spin-polarised): from 28 s (bands at 2 k-points) to 1.7 min (bands at 273 k-points) on 16 vCPUs (Intel Xeon), summing to 5.9 min.", "BoltzTraP2, band interpolation and Boltzmann transport (11 atoms, 6 bands, 567 irreducible k-points): 9 s on 4 vCPUs (AMD EPYC).", "Together these used 96 vCPU-minutes."]}}